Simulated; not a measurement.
{"formula": "Ca3Cu2Ge2P4", "space_group": "P-3m1", "property": "Bader charges", "method": {"name": "r²SCAN+rVV10, with Bader's analysis of the density", "program": "our DFT code", "known_error": "In our tests on over 100 crystals, our DFT code's and VASP's mean charges of an element differed by 0.01 e in the median, and by about 0.3 e at most, in perchlorates, where our DFT code's match a calculation with all the electrons."}, "notes": ["Sites are numbered by element in the order of the structure's list, and are given only where an element's atoms differ by 0.05 e or more.", "A Bader charge is not an oxidation state: in a salt it's usually smaller, and in an alloy it also counts how the atoms share the space.", "Our own script averages the atoms' charges, and gives any maximum of the density on a bond between two like atoms of a non-metal or metalloid to those atoms.", "Electrons between the atoms, as in an electride, count as an atom's unless the density has a maximum there."], "values": {"mean_charges_e": {"Ca": 1.41, "Cu": -0.11, "Ge": 0.48, "P": -1.25}, "charges_of_unlike_sites_e": {"P1": -1.19, "P2": -1.31}, "mean_basin_volumes_Å3": {"Ca": 13.2, "Cu": 15.4, "Ge": 23.9, "P": 26.3}}, "structure": {"cell": {"a": 3.91, "c": 16.869}, "sites": [["Ca", "1a", 0, 0, 0], ["Ca", "2c", 0, 0, 0.236], ["Cu", "2d", "1/3", "2/3", 0.1189], ["Ge", "2d", "1/3", "2/3", 0.5839], ["P", "2d", "1/3", "2/3", 0.3454], ["P", "2d", "1/3", "2/3", 0.8822]], "relaxed_in": "r²SCAN+rVV10", "starting_structure": "a calculated one from the Open Quantum Materials Database"}, "ground_state": {"method": "r²SCAN+rVV10", "program": "our DFT code", "energy_above_hull_meV_per_atom": 90, "magnetic_order": "none"}, "run_times": {"this_property": ["Our DFT code, r²SCAN+rVV10 single point with Bader charges (11 atoms, 441 k-points): 11 s on 16 vCPUs (AMD EPYC)."]}}